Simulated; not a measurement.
{"formula": "C10H13NO3", "space_group": "P-1", "property": "relaxed structure and formation energy", "method": {"name": "r²SCAN+rVV10", "program": "dft", "known_error": "On molecular and organic crystals with hydrogen in our tests, none with a Hubbard U, it put 14 formation energies 0.1 eV per atom below their measured enthalpies, and made volumes 5% too small, on average. Its competing phases and elements may have used any of our builds. Put on one zero, their energies agreed within 0.13 meV per atom in nine of ten, but about one magnetic run in fifty ended in another state."}, "notes": ["The hull is built from a list of measured and predicted phases of these elements, in the same method. Most of those were relaxed by a learned potential and then loosely by DFT, which in a few left the potential's cell as it was.", "The formation energy leaves out zero-point energy, which matters with so much hydrogen, and in our tests those of compounds rich in N–H bonds lay 0.06 to 0.19 eV per atom below their measured enthalpies.", "The cohesive energy is relative to free atoms, and not to free molecules.", "An organic compound can lie far above the hull and still keep, since its bonds change only over high barriers.", "The groups are judged by their atoms' distances, and leave out bonds to metals.", "A label such as C1 counts that element's sites, in the structure's order.", "The formation energy is relative to graphite, H₂ molecules, O₂ molecules and N₂ molecules.", "Our list of phases has no other structure of this formula, so none was compared.", "In a crystal of molecules, the gap in r²SCAN+rVV10 was typically 35 to 45% narrower than by G₀W₀ in our tests."], "structure": {"cell": {"a": 7.079, "b": 7.04, "c": 9.44, "alpha": 85.18, "beta": 88.06, "gamma": 80.2}, "sites": [["C", "2i", 0.0456, 0.1332, 0.1925], ["C", "2i", 0.0644, 0.0477, 0.3355], ["C", "2i", 0.0588, 0.719, 0.0195], ["C", "2i", 0.1174, 0.767, 0.8791], ["C", "2i", 0.1381, 0.2083, 0.9714], ["C", "2i", 0.1829, 0.6111, 0.1338], ["C", "2i", 0.2604, 0.4069, 0.4916], ["C", "2i", 0.2798, 0.2075, 0.8561], ["C", "2i", 0.3163, 0.7218, 0.8196], ["C", "2i", 0.3461, 0.2687, 0.6116], ["H", "2i", 0.0689, 0.9364, 0.5993], ["H", "2i", 0.1114, 0.5035, 0.1936], ["H", "2i", 0.1239, 0.3732, 0.46], ["H", "2i", 0.2198, 0.7075, 0.2096], ["H", "2i", 0.238, 0.5568, 0.5192], ["H", "2i", 0.3167, 0.5381, 0.0884], ["H", "2i", 0.3302, 0.0421, 0.1192], ["H", "2i", 0.3602, 0.5664, 0.8112], ["H", "2i", 0.3582, 0.3942, 0.3996], ["H", "2i", 0.3305, 0.7942, 0.7139], ["H", "2i", 0.3765, 0.1199, 0.5816], ["H", "2i", 0.418, 0.7669, 0.889], ["H", "2i", 0.4788, 0.304, 0.649], ["O", "2i", 0.2168, 0.9619, 0.3854], ["O", "2i", 0.2068, 0.275, 0.7295], ["O", "2i", 0.4506, 0.1499, 0.8752], ["N", "2i", 0.1981, 0.1222, 0.1]], "relaxed_in": "r²SCAN+rVV10", "before_relaxation": {"source": "a measured one from the Crystallography Open Database", "space_group": "P-1", "cell": {"a": 7.222, "b": 7.435, "c": 10.049, "alpha": 78.41, "beta": 84.19, "gamma": 79.05}, "sites": [["C", "2i", 0.0387, 0.1317, 0.1815], ["C", "2i", 0.0505, 0.0481, 0.3234], ["C", "2i", 0.0533, 0.7196, 0.0262], ["C", "2i", 0.1149, 0.762, 0.8883], ["C", "2i", 0.1366, 0.1997, 0.9643], ["C", "2i", 0.1715, 0.6084, 0.1392], ["C", "2i", 0.2658, 0.3779, 0.4949], ["C", "2i", 0.2803, 0.1926, 0.8512], ["C", "2i", 0.3106, 0.7039, 0.8285], ["C", "2i", 0.3504, 0.2613, 0.6137], ["H", "2i", 0.0582, 0.9328, 0.6195], ["H", "2i", 0.1181, 0.5001, 0.1808], ["H", "2i", 0.155, 0.3337, 0.4788], ["H", "2i", 0.1741, 0.6836, 0.206], ["H", "2i", 0.2313, 0.504, 0.5094], ["H", "2i", 0.2978, 0.5703, 0.103], ["H", "2i", 0.3007, 0.0516, 0.1097], ["H", "2i", 0.3059, 0.6301, 0.7612], ["H", "2i", 0.3547, 0.3735, 0.4174], ["H", "2i", 0.3631, 0.8128, 0.7869], ["H", "2i", 0.3874, 0.134, 0.5992], ["H", "2i", 0.3884, 0.6318, 0.8993], ["H", "2i", 0.4625, 0.3052, 0.6307], ["O", "2i", 0.1905, 0.9552, 0.3739], ["O", "2i", 0.2126, 0.2685, 0.7306], ["O", "2i", 0.4428, 0.1274, 0.8658], ["N", "2i", 0.1895, 0.1111, 0.0907]]}}, "values": {"formation_energy_eV_per_atom": -0.297, "energy_above_hull_meV_per_atom": 163, "cohesive_energy_eV_per_atom": 4.77, "band_gap_eV": 2.68, "gap_is_direct": true, "least_direct_gap_eV": 2.68, "density_g_per_cm3": 1.4, "volume_Å3_per_atom": 8.55, "magnetic_order": "none", "covalent_groups_of_non_metals_per_formula_unit": {"C10H13NO3": 1}, "dimensions_of_bonding": 0, "is_polar": false, "nearest_neighbours_Å": {"H–N": 1.02, "C–H": 1.09, "C–O": 1.22, "C–N": 1.36, "C–C": 1.4}, "neighbours": {"C1 and C5": "1 N at 1.36 Å and 2 C at 1.40 to 1.45 Å", "C2": "1 H at 1.10 Å, 1 O at 1.23 Å and 1 C at 1.43 Å (O–C–C 124°)", "C3 and C4": "3 C at 1.40 to 1.49 Å", "C6, C7 and C9": "3 H at 1.09 Å and 1 C at 1.49 to 1.50 Å", "C8": "2 O at 1.22 and 1.34 Å and 1 C at 1.45 Å", "C10": "2 H at 1.09 Å (108° apart), 1 O at 1.46 Å and 1 C at 1.50 Å (O–C–C 108°)", "H1, H2, H3, H4, H5, H6, H8, H9, H10, H11, H12 and H13": "1 C at 1.09 to 1.10 Å", "H7": "1 N at 1.02 Å, facing 1 O at 1.88 Å (N–H···O 165°)", "O1 and O3": "1 C at 1.22 to 1.23 Å", "O2": "2 C at 1.34 and 1.46 Å (115° apart)", "N": "1 H at 1.02 Å and 2 C at 1.36 Å (C–N–C 109°)"}, "lowest_mixture_of_other_formulas": [{"formula": "C", "share_of_atoms": 0.333}, {"formula": "NH3·H2O", "space_group": "Pbca", "share_of_atoms": 0.259, "formation_energy_eV_per_atom": -0.675}, {"formula": "H2O", "space_group": "R-3", "share_of_atoms": 0.222, "formation_energy_eV_per_atom": -1.067, "structure_is_from": "the Materials Project"}, {"formula": "CH4", "space_group": "I-43m", "share_of_atoms": 0.185, "formation_energy_eV_per_atom": -0.258, "structure_is_from": "the Materials Project"}], "energy_above_that_mixture_meV_per_atom": 163}, "measured": ["The calculation began from the structure of COD 2222307 (Wu et al., Acta Crystallographica E, 2009, doi:10.1107/S160053680902323X)."], "notes_on_the_results": {"notes": ["DFT reaches this structure both by itself and after a learned potential has taken the relaxation's first steps. No distortion of lower symmetry was looked for, except any that an order of spins or orbitals brings, so the crystal may be unstable against one.", "Its volume ends 11% smaller and its cell's c ends 6% shorter than in the measured structure from which it began. The calculation leaves out thermal and zero-point expansion.", "The strongest bonds, judged by their lengths, form separate C₁₀H₁₃O₃N groups, and the shortest contact between those is H–O at 1.88 Å. Between atoms other than H it is O–N at 2.87 Å.", "No moments survive from a start with parallel spins.", "The band gap is direct, at the zone-boundary point k = (0, 0.5, 0). Here k is in the reciprocal axes of the conventional cell."]}, "run_times": {"relaxation_and_ground_state": ["The learned potential PET-MAD, first guess at the structure, which DFT may not use (54 atoms): 50 s on 4 vCPUs (Intel Xeon).", "r²SCAN+rVV10 single point, 2 runs (54 atoms, spin-polarised): 11 s (18 k-points) and 12 s (24 k-points) on 16 vCPUs (AMD EPYC).", "r²SCAN+rVV10 relaxation, 5 runs (54 atoms): from 7 s (18 k-points, 2 steps) to 26 s (24 k-points, 17 steps) on 16 vCPUs (AMD EPYC), summing to 74 s.", "r²SCAN+rVV10 single point with band energies, 2 runs (54 atoms, 24 k-points): 9 s (bands at 22 k-points) and 21 s (bands at 91 k-points) on 16 vCPUs (AMD EPYC).", "Together these used 37 vCPU-minutes."]}}